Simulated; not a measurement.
{"formula": "LaRu2", "space_group": "Fd-3m", "property": "relaxed structure and ground state", "method": {"name": "optB86b-vdW", "program": "VASP 6.6.1", "in_general": "The crystal is relaxed with density functional theory in VASP, a plane-wave PAW code, using optB86b-vdW, a nonlocal van der Waals functional, with spin. DFT starts from a learned potential's guess (PET-MAD or PET-OMat) where that lies near the starting structure, and from the starting structure too where the guess goes far. A few collinear magnetic orders are tried wherever a moment survives, and the relaxation keeps the starting symmetry unless such an order lowers it. All this is at 0 K, for perfectly ordered crystals, without zero-point energy, spin–orbit coupling or a Hubbard U. VASP gives the energies, forces and stresses, and our own optimiser moves the atoms and the cell, with the stress corrected for the finite cutoff."}, "structure": {"origin_choice": 2, "cell": {"a": 7.657}, "sites": [["La", "8a", 0.125, 0.125, 0.125], ["Ru", "16d", 0.5, 0.5, 0.5]], "relaxed_in": "optB86b-vdW", "starting_structure": "a measured one from the Crystallography Open Database", "before_relaxation": {"space_group": "Fd-3m", "origin_choice": 2, "cell": {"a": 7.71}, "sites": [["La", "8a", 0.125, 0.125, 0.125], ["Ru", "16d", 0.5, 0.5, 0.5]]}}, "values": {"volume_Å3_per_atom": 18.7, "density_g_per_cm3": 10.09, "formation_energy_eV_per_atom": -0.105, "band_gap_eV": 0.0, "magnetic_order": "none"}, "measured": ["Measured at an unlisted temperature: a = 7.710 Å (Dewees et al., Journal of the Less-Common Metals 86, L9, 1982; COD 1523459). The relaxed volume is 2.0% smaller."], "notes_on_the_results": {"notes": ["Relaxed LaRu₂: space group Fd-3m, 6 atoms in the primitive cell, 18.70 Å³ per atom, 10.09 g/cm³", "Neighbours: La has 12 Ru at 3.17 Å and 4 La at 3.32 Å. Ru has 6 Ru at 2.71 Å and 6 La at 3.17 Å [icosahedron].", "Formation energy: −0.105 eV per atom, from double hcp La (space group P6_3/mmc) and hcp Ru (space group P6_3/mmc).", "Magnetism: no moments. No lower state came from starting with parallel or opposed spins.", "Band gap (optB86b-vdW): none, so it is a metal. The density of states at the Fermi level, averaged over about 0.1 eV, is 1.30 per eV per atom."]}, "run_times": {"this_calculation": ["VASP, optB86b-vdW single point, 9 runs (6 atoms): from 40 s (432 k-points) to 1.8 min (6×6×6 k-mesh, spin-polarised, light settings) on 16 vCPUs, summing to 11 min.", "The learned potential PET-OMat, finite-difference Hessian to precondition DFT's relaxation (6 atoms): 11 s on 4 vCPUs (AMD EPYC).", "VASP, optB86b-vdW relaxation (6 atoms, 6×6×6 k-mesh, 2 steps): 2.1 min on 16 vCPUs (Intel Xeon).", "VASP, optB86b-vdW single point with band energies (6 atoms, 432 k-points, bands at 45 k-points): 69 s on 16 vCPUs (AMD EPYC).", "Together these used 3.8 vCPU-hours."]}}